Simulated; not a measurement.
{"formula": "Y2Ru2Al", "space_group": "C2/c", "property": "optical response and colour of a metal", "method": {"name": "r²SCAN", "program": "dft", "known_error": "In our tests on 21 metals, its reflectance near 633 nm missed the measured one by 4 percentage points in the median, but by 19 to 28 in copper, TiN and AuAl₂, and in an earlier test by 38 in VN."}, "notes": ["The spectrum is that of independent particles, without local fields or spin–orbit coupling. The free electrons' damping isn't calculated, but taken as 0.1 eV. The transitions between bands are smeared by 0.1 eV, and their lifetimes, which would smooth peaks and dips, are left out.", "A reflectance is a flat surface's at normal incidence, and the colour is that of its mirror reflection in daylight. They and ε are means over polarisations. The film is free-standing and has that mean ε, and the sunlight is AM1.5G. The sphere is far smaller than the wavelength, and a value for a range is a mean over photon energy.", "The lowest plasmon is taken as the first energy at which ε₁ rises through zero with an ε₂ under 2, or under 5 if that zero is sharp. The strongest peak of energy loss can lie far higher. Over 8 eV ε₁ often grazes zero, so the plasmon can be many eV wide, and another zero could have counted. Its energy hasn't been tested against measurement."], "structure": {"cell": {"a": 9.961, "b": 5.504, "c": 7.648, "beta": 105.01}, "sites": [["Y", "8f", 0.1449, 0.1465, 0.1442], ["Ru", "8f", 0.1389, 0.3483, 0.5144], ["Al", "4e", 0, 0.611, 0.25]], "relaxed_in": "r²SCAN", "starting_structure": "a calculated one from the Alexandria database"}, "values": {"unscreened_plasma_energy_of_free_electrons_eV": 2.77, "least_unscreened_plasma_energy_over_polarisations_eV": 2.49, "polarisation_of_plasmon_and_onset": "in the direction in which the crystal conducts best", "lowest_plasmon_eV": 13.62, "interband_onset_eV": null, "reflectance_percent": {"450 nm": 55, "550 nm": 54, "633 nm": 55, "650 nm": 56}, "permittivity_at_633_nm": {"ε1": 2.2, "ε2": 23}, "interband_ε2": {"0.5 eV": 54, "0.75 eV": 31, "1 eV": 37, "1.25 eV": 33, "1.5 eV": 28, "2 eV": 23, "3 eV": 16, "5 eV": 6.6}, "colour_CIELAB": {"L*": 79, "a*": 1, "b*": 0, "C*": 1}, "sunlight_absorbed_by_an_opaque_piece_percent": 43, "daylight_through_a_10_nm_film_percent": 21, "width_of_hyperbolic_range_eV": 0.0, "absorption_of_a_small_sphere_in_water_um2_per_um3": {"400 to 700 nm": 13, "700 to 1350 nm": 4.4}, "mean_interband_ε2_from_800_to_2500_nm": 34}, "ground_state": {"method": "r²SCAN", "program": "dft", "energy_above_hull_meV_per_atom": 6, "magnetic_order": "none"}, "notes_on_the_results": {"notes": ["The free electrons' plasma energy is 2.77 eV (3.0 at 20° from a, 2.8 along b and 2.5 at 35° from c). The plasmon is given for light polarised in the direction in which the crystal conducts best. That polarisation's ε₁ first rises through zero at 0.82 eV, but with an ε₂ of 38 that is too damped to count as a plasmon. The lowest zero that is sharp, or has little loss, is the plasmon at 13.62 eV.", "For light polarised in the direction in which the crystal conducts best, the ε₂ of the transitions between bands is already over 1 at 0.3 eV, the lowest energy that is looked at, so no onset is given. A clear window, in which it stays under 1 just above the plasmon, is looked for only where the plasmon lies under 5 eV.", "At 633 nm, by axis, ε is −4.7 + 20i at 18° from a, 4.7 + 23i along b and 6.6 + 27i at 33° from c. Depending on the polarisation, the reflectance runs from 53 to 58%, a contrast of 6 points by the unrounded values.", "The absorption of a small sphere of it in water has no strong, clear peak between 0.5 and 5 eV, but rises to 78 μm² per μm³ by 5 eV. The sphere's plasmon needs ε₁ near −3.5 and a small ε₂.", "From 1.01 eV to 2.78 eV, ε₁ is negative for one polarisation and positive for another, and that is the widest of several such stretches. But to count as hyperbolic it has to be larger in size than ε₂ in both, and no such range is 0.05 eV wide. Within that stretch it comes nearest at 1.80 eV, where ε is −6.0 + 23i at 20° from a and 5.9 + 23i along b.", "The remaining notes are on the crystal's structure and ground state.", "The crystal lies 6 meV per atom above another structure of this formula, one from OQMD in space group Immm."]}, "run_times": {"this_property": ["r²SCAN single point with independent-particle optics (10 atoms, 300 k-points, 150-point k-mesh for the optics, 157 bands, k·p interpolation between the k-points): 40 s on 16 vCPUs (AMD EPYC)."]}}